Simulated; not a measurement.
{"formula": "C19H12N2O2S", "space_group": "P-1", "property": "relaxed structure and formation energy", "method": {"name": "r²SCAN+rVV10", "program": "dft", "known_error": "On molecular and organic crystals with hydrogen in our tests, none with a Hubbard U, it put 14 formation energies 0.1 eV per atom below their measured enthalpies, and made volumes 5% too small, on average. Its competing phases and elements may have used any of our builds. Put on one zero, their energies agreed within 0.13 meV per atom in nine of ten, but about one magnetic run in fifty ended in another state."}, "notes": ["The hull is built from a list of measured and predicted phases of these elements, in the same method. Most of those were relaxed by a learned potential and then loosely by DFT, which in a few left the potential's cell as it was.", "The formation energy leaves out zero-point energy, which matters with so much hydrogen.", "The cohesive energy is relative to free atoms, and not to free molecules.", "An organic compound can lie far above the hull and still keep, since its bonds change only over high barriers.", "The groups are judged by their atoms' distances, and leave out bonds to metals.", "A label such as C1 counts that element's sites, in the structure's order.", "The formation energy is relative to graphite, H₂ molecules, O₂ molecules, N₂ molecules and orthorhombic S₈.", "Our list of phases has no other structure of this formula, so none was compared."], "caution": "Some of these results are doubtful; see the notes after them.", "structure": {"cell": {"a": 7.138, "b": 9.32, "c": 12.166, "alpha": 102.13, "beta": 97.29, "gamma": 111.78}, "sites": [["C", "2i", 0.002, 0.031, 0.2846], ["C", "2i", 0.0334, 0.9316, 0.3493], ["C", "2i", 0.0407, 0.2316, 0.7007], ["C", "2i", 0.1063, 0.0303, 0.8317], ["C", "2i", 0.1494, 0.295, 0.8158], ["C", "2i", 0.1822, 0.1969, 0.88], ["C", "2i", 0.2634, 0.7038, 0.0795], ["C", "2i", 0.2684, 0.5837, 0.1301], ["C", "2i", 0.2949, 0.6613, 0.5527], ["C", "2i", 0.3454, 0.8261, 0.5768], ["C", "2i", 0.3546, 0.5961, 0.637], ["C", "2i", 0.3573, 0.863, 0.1467], ["C", "2i", 0.3692, 0.6225, 0.245], ["C", "2i", 0.3677, 0.0135, 0.122], ["C", "2i", 0.4628, 0.9018, 0.2628], ["C", "2i", 0.4556, 0.9239, 0.6867], ["C", "2i", 0.4635, 0.6937, 0.7477], ["C", "2i", 0.4709, 0.7822, 0.3116], ["C", "2i", 0.4869, 0.143, 0.2286], ["H", "2i", 0.0147, 0.3091, 0.6512], ["H", "2i", 0.1173, 0.9873, 0.4383], ["H", "2i", 0.2095, 0.4234, 0.856], ["H", "2i", 0.1847, 0.6718, 0.99], ["H", "2i", 0.1912, 0.4583, 0.0801], ["H", "2i", 0.2107, 0.5818, 0.4672], ["H", "2i", 0.2687, 0.2467, 0.9686], ["H", "2i", 0.3019, 0.8762, 0.5101], ["H", "2i", 0.3172, 0.4685, 0.6144], ["H", "2i", 0.3662, 0.5271, 0.2832], ["H", "2i", 0.4478, 0.1897, 0.5998], ["H", "2i", 0.5115, 0.6447, 0.8139], ["O", "2i", 0.063, 0.2889, 0.2825], ["O", "2i", 0.1672, 0.2499, 0.4448], ["N", "2i", 0.0832, 0.2002, 0.3415], ["N", "2i", 0.2932, 0.0468, 0.0331], ["S", "2i", 0.1486, 0.9052, 0.9127]], "relaxed_in": "r²SCAN+rVV10", "before_relaxation": {"source": "a measured one from the Crystallography Open Database", "space_group": "P-1", "cell": {"a": 7.311, "b": 9.472, "c": 12.368, "alpha": 101.87, "beta": 98.33, "gamma": 112.16}, "sites": [["C", "2i", 0.0017, 0.0324, 0.2834], ["C", "2i", 0.0341, 0.9356, 0.3472], ["C", "2i", 0.0387, 0.2251, 0.7021], ["C", "2i", 0.1057, 0.0286, 0.8318], ["C", "2i", 0.1464, 0.2886, 0.8154], ["C", "2i", 0.1794, 0.1926, 0.8791], ["C", "2i", 0.2642, 0.7075, 0.0762], ["C", "2i", 0.2692, 0.5881, 0.1242], ["C", "2i", 0.2979, 0.6694, 0.5549], ["C", "2i", 0.3504, 0.8312, 0.5801], ["C", "2i", 0.3527, 0.6024, 0.6372], ["C", "2i", 0.3561, 0.8637, 0.1438], ["C", "2i", 0.3672, 0.6248, 0.2376], ["C", "2i", 0.3675, 0.0141, 0.1203], ["C", "2i", 0.4587, 0.9011, 0.2588], ["C", "2i", 0.4593, 0.9272, 0.6894], ["C", "2i", 0.4602, 0.6974, 0.7469], ["C", "2i", 0.4658, 0.7811, 0.3053], ["C", "2i", 0.4866, 0.1413, 0.228], ["H", "2i", 0.0157, 0.2919, 0.6592], ["H", "2i", 0.1067, 0.9805, 0.4251], ["H", "2i", 0.1983, 0.3998, 0.8498], ["H", "2i", 0.1988, 0.6823, 0.9982], ["H", "2i", 0.2049, 0.4804, 0.0788], ["H", "2i", 0.2231, 0.603, 0.4803], ["H", "2i", 0.2537, 0.2392, 0.9566], ["H", "2i", 0.3125, 0.8758, 0.5233], ["H", "2i", 0.3164, 0.4913, 0.6181], ["H", "2i", 0.3669, 0.5416, 0.2695], ["H", "2i", 0.4631, 0.1943, 0.6178], ["H", "2i", 0.4965, 0.6523, 0.8038], ["O", "2i", 0.0664, 0.2896, 0.284], ["O", "2i", 0.1648, 0.249, 0.4436], ["N", "2i", 0.0834, 0.2007, 0.3408], ["N", "2i", 0.2941, 0.0484, 0.033], ["S", "2i", 0.1493, 0.9055, 0.9126]]}}, "values": {"formation_energy_eV_per_atom": 0.028, "energy_above_hull_meV_per_atom": 321, "cohesive_energy_eV_per_atom": 5.33, "band_gap_eV": 1.78, "gap_is_direct": false, "least_direct_gap_eV": 1.79, "density_g_per_cm3": 1.54, "volume_Å3_per_atom": 9.94, "magnetic_order": "none", "covalent_groups_of_non_metals_per_formula_unit": {"C19H12N2O2S": 1}, "dimensions_of_bonding": 0, "is_polar": false, "nearest_neighbours_Å": {"C–H": 1.08, "O–N": 1.23, "C–N": 1.29, "C–C": 1.38, "N–S": 1.66}, "neighbours": {"C1 and C14": "2 C at 1.39 to 1.47 Å and 1 N at 1.29 to 1.44 Å", "C2, C3, C5, C6, C7, C8, C9, C10, C11, C13, C17 and C18": "1 H at 1.08 to 1.09 Å and 2 C at 1.38 to 1.40 Å (C–C–C 118 to 121°)", "C4": "2 C at 1.40 and 1.41 Å (117° apart) and 1 S at 1.76 Å", "C12, C15, C16 and C19": "3 C at 1.38 to 1.47 Å", "H1, H2, H3, H4, H5, H6, H7, H8, H9, H10, H11 and H12": "1 C at 1.08 to 1.09 Å", "O1 and O2": "1 N at 1.23 to 1.24 Å", "N1": "2 O at 1.23 and 1.24 Å (123° apart) and 1 C at 1.44 Å", "N2": "1 C at 1.29 Å and 1 S at 1.66 Å (C–N–S 122°)", "S": "1 N at 1.66 Å and 1 C at 1.76 Å (N–S–C 98°)"}, "lowest_mixture_of_other_formulas": [{"formula": "C", "share_of_atoms": 0.528}, {"formula": "(NH4)2S", "space_group": "Fm-3m", "share_of_atoms": 0.306, "formation_energy_eV_per_atom": -0.377, "structure_is_from": "OQMD"}, {"formula": "H2O", "space_group": "R-3", "share_of_atoms": 0.167, "formation_energy_eV_per_atom": -1.067, "structure_is_from": "the Materials Project"}], "energy_above_that_mixture_meV_per_atom": 321}, "measured": ["Measured at 180 K: a = 7.311 Å, b = 9.472 Å, c = 12.368 Å, α = 101.87°, β = 98.33° and γ = 112.16° (Melen et al., Dalton transactions, 2013; COD 7021030). The relaxed volume is 4.9% smaller. In the measured cell, the relaxed fractional coordinates put every atom but H within 0.10 Å of its measured place, and every H within 0.24 Å. A measured place of H is often rough, above all where it was found with X-rays, which hardly see H and put it too near the atom that it is bonded to."], "notes_on_the_results": {"notes": ["DFT reaches this structure both by itself and after a learned potential has taken the relaxation's first steps. No distortion of lower symmetry was looked for, except any that an order of spins or orbitals brings, so the crystal may be unstable against one.", "The strongest bonds, judged by their lengths, form separate C₁₉H₁₂O₂N₂S groups, and the shortest contact between those is H–H at 2.16 Å. Between atoms other than H it is C–O at 3.24 Å.", "No moments survive from a start with parallel spins.", "The band gap is indirect, from a point near k = (0.2, −0.41, 0.29) to a point near k = (−0.57, 0.21, 0.16). At their nearest, the two edges' k-points lie 0.30 Å⁻¹ apart. The least direct gap lies at a point near k = (0.22, −0.54, 0.3). Here k is in the reciprocal axes of the conventional cell.", "In our tests on crystals of molecules, so narrow a gap in r²SCAN+rVV10 was typically 25 to 40% narrower than HSE06's, which may itself be too narrow."]}, "run_times": {"relaxation_and_ground_state": ["The learned potential PET-MAD, first guess at the structure, which DFT may not use (72 atoms): 53 s on 4 vCPUs (Intel Xeon).", "r²SCAN+rVV10 single point, 2 runs (72 atoms, 18 k-points, spin-polarised): 19 to 23 s each on 16 vCPUs.", "r²SCAN+rVV10 relaxation, 5 runs (72 atoms): from 16 s (18 k-points, 2 steps) to 54 s (18 k-points, 13 steps) on 16 vCPUs, summing to 2.6 min.", "r²SCAN+rVV10 single point with band energies, 3 runs (72 atoms, 18 k-points): from 23 s (bands at 45 k-points) to 33 s (bands at 62 k-points) on 16 vCPUs (AMD EPYC), summing to 80 s.", "Together these used 78 vCPU-minutes."]}}